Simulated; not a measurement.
{"formula": "HgIn2Te4", "space_group": "I-42m", "property": "relaxed structure and ground state", "method": {"name": "r²SCAN0", "program": "dft", "in_general": "The crystal is relaxed with density functional theory in a plane-wave PAW code, using r²SCAN0, a hybrid of r²SCAN with a quarter of exact exchange, with spin. DFT starts from a learned potential's guess (PET-MAD or PET-OMat) where that lies near the starting structure, and from the starting structure too where the guess goes far. A few collinear magnetic orders are tried wherever a moment survives, and the relaxation keeps the starting symmetry unless such an order lowers it. All this is at 0 K, for perfectly ordered crystals, without zero-point energy, spin–orbit coupling, a Hubbard U or long-range dispersion forces. Here r²SCAN relaxes each crystal first and searches its magnetic orders. r²SCAN0 then relaxes it again on a coarser k-mesh, and its energy is corrected to the usual mesh by the change that r²SCAN shows between the two. In HSE06, where we tested it, that leaves an error of about 2 meV per atom in an insulator, and up to 20 in a metal. Where both functionals give a crystal no moments and a gap of over 0.15 eV, and r²SCAN shows that the coarser mesh displaces its structure, that is corrected in the same way.", "caveats": ["r²SCAN0 is meant for wide gaps. In our tests, those that it put under 5 eV were 0.8 eV too wide on average.", "Spin–orbit coupling, which is left out, may narrow this gap. In our tests on 257 tellurides, pooled over methods from PBE and r²SCAN to hybrids and G₀W₀, it took 0.2 eV off the gap in the median, and up to 0.6.", "Two orderings of Hg and In have been reported. This is the one in I-42m, and the one in I-4 is calculated apart."]}, "values": {"volume_Å3_per_atom": 35.48, "density_g_per_cm3": 6.29, "formation_energy_eV_per_atom": -0.505, "band_gap_eV": 2.08, "least_direct_gap_eV": 2.08, "magnetic_order": "none"}, "structure": {"cell": {"a": 6.235, "c": 12.778}, "sites": [["Hg", "2a", 0, 0, 0], ["In", "4d", 0, 0.5, 0.25], ["Te", "8i", 0.2738, 0.2738, 0.1161]], "relaxed_in": "r²SCAN0", "starting_structure": "a guess, made by ordering Hg and In as in a defect stannite, in the cell of an entry of the Crystallography Open Database", "before_relaxation": {"space_group": "I-42m", "cell": {"a": 6.186, "c": 12.37}, "sites": [["Hg", "2a", 0, 0, 0], ["In", "4d", 0, 0.5, 0.25], ["Te", "8i", 0.273, 0.273, 0.113]]}}, "notes_on_the_results": {"notes": ["Relaxed HgIn₂Te₄: space group I-42m, 7 atoms in the primitive cell, 35.48 Å³ per atom, 6.29 g/cm³", "Neighbours: Hg has 4 Te at 2.83 Å [HgTe₄ tetrahedron, angles 106 to 117°]. In has 4 Te at 2.80 Å [InTe₄ tetrahedron, angles 105 to 112°]. Te has 2 In at 2.80 Å and 1 Hg at 2.83 Å.", "Formation energy: −0.505 eV per atom, from bcc Hg (space group Im-3m; r²SCAN0 puts this form 18 meV per atom lower than α-Hg), tetragonal In (space group I4/mmm) and trigonal Te (space group P3_121).", "Magnetism: no moments.", "r²SCAN had relaxed the crystal to 36.03 Å³ per atom.", "Band gap (r²SCAN0): 2.08 eV, direct, at Γ. Spin–orbit coupling, which is left out, may narrow this gap. In our tests on 257 tellurides, pooled over methods from PBE and r²SCAN to hybrids and G₀W₀, it took 0.2 eV off the gap in the median, and up to 0.6. On this structure r²SCAN's gap is 0.94 eV, and direct. r²SCAN0 is meant for wide gaps. In our tests, those that it put under 5 eV were 0.8 eV too wide on average."]}, "run_times": {"this_calculation": ["The learned potential PET-MAD, first guess at the structure, which DFT may not use (7 atoms): 16 s on 4 vCPUs (AMD EPYC).", "r²SCAN single point, 4 runs (7 atoms): from 4 s (32 k-points) to 27 s (6×6×6 k-mesh) on 4 vCPUs, summing to 68 s.", "r²SCAN relaxation, 2 runs (7 atoms): 17 s (147 k-points, 2 steps) and 83 s (75 k-points, 4 steps) on 4 vCPUs.", "r²SCAN0 relaxation (7 atoms, 32 k-points, 5 steps): 2.5 min on 16 vCPUs (AMD EPYC).", "r²SCAN single point with band energies, 4 runs (7 atoms, 5×5×5 k-mesh): from 9 s (bands at 10 k-points) to 21 s (bands at 61 k-points) on 4 vCPUs, summing to 58 s.", "r²SCAN0 single point (7 atoms, 75 k-points): 31 s on 16 vCPUs (AMD EPYC).", "r²SCAN0 single point with band energies (7 atoms, 75 k-points, bands at 2 k-points): 70 s on 16 vCPUs (Intel Xeon).", "Together these used 83 vCPU-minutes."]}}